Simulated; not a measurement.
{"material": "amorphous SiO₂/largely crystalline HfO₂ with an oxide layer of 50% Dy and 50% Ti", "family": "dipole layers between amorphous silica and largely crystalline hafnia", "design": {"dopant": "Dy", "codopant": "Ti", "share": 50}, "added_cations_1e14_per_cm2": {"Dy": 3.63, "Ti": 3.63}, "method": "Learned potentials made this structure. NEP89 quenched the two films, and PET-MAD relaxed them, and then, with every mass set to 25 u, melted the middle of the stack at 5000 K, held it at 3200 K for 4.5 ps, cooled it to 1400 K in 9 ps and then to 100 K, and relaxed it. r²SCAN in our DFT code at 500 eV (PAW, Γ point, dipole correction) then relaxed it for up to 12 steps, towards 0.12 eV/Å. Atoms tagged 0 stayed where the potentials put them, and those tagged 2 moved as one body. The undoped stacks' and crystalline oxides' values were calculated beforehand in our DFT code, with the same PAW files. A threshold shift is the vacuum step of a blank, which is the same stack with a layer of HfO₂, less this stack's. The learned potential is poor for open 4f shells, so it melted Y in place of Dy, and only the DFT relaxation tells the two apart. There Dy is trivalent, with its 4f electrons held in the core, so their levels are left out of the gap.", "check_against_measurements": "This method missed its check: for six elements, differences between mean shifts were 0.32 V off, where 0.25 was allowed and predicting no change gives 0.44. That supports a large change's direction, and not its size. The other quantities are unchecked. Measured with Dy alone, in other stacks: about −0.25 V from a 1 nm cap, of which an unknown share reached the interface (Van Elshocht et al., Journal of Vacuum Science and Technology B 27, 209, 2009). Measured with Ti alone, in other stacks: about +0.25 V for 1 nm of its oxide (Maeng et al., Applied Physics Letters 96, 082905, 2010).", "limits": "There is no silicon channel, gate metal or fixed charge, and the layer was put at the interface by hand. The potentials have no explicit long-range electrostatics. PET-MAD's energies favour large dipoles more than r²SCAN's do, so it probably exaggerates differences between layers. The slab's free faces can set its gap. The melt's height is fixed by an assumed volume for each oxide, which the added thickness mostly repeats.", "note": "This is one small glass. Its step scatters from glass to glass by 0.6 to 1.2 V, depending on the layer, so only the mean of many is a prediction. A state's shares are as our DFT code divides it among the atoms, and another division would give other shares.", "caution": "Some of these results are doubtful; see the notes after them.", "zero_of_the_shifts": "The blank only adds HfO₂ to HfO₂, which should shift nothing, yet its vacuum step lies 0.26 ± 0.05 V from that of the stack with no layer, for an unknown cause. So the zero of these shifts is unsure by about that much, and those from the blank were mostly more negative than the measured ones. This layer's mean shift is negative from the blank and positive from the stack with no layer, so the calculation doesn't show which way it moves a threshold.", "threshold_shift_of_all_cells_V": {"mean": -0.219, "standard_error": 0.068, "cells": 127, "mean_from_the_stack_with_no_layer": 0.053}, "r2SCAN": {"vacuum_step_hafnia_less_silica_eV": -1.998, "slab_gap_eV": 1.56, "highest_filled_state_shares": {"O": 0.94, "Si": 0.06, "Hf": 0.0, "Ti": 0.0, "Dy": 0.0}, "lowest_empty_state_shares": {"O": 0.2, "Si": 0.0, "Hf": 0.04, "Ti": 0.73, "Dy": 0.02}, "threshold_shift_V": 0.39, "largest_force_left_eV_per_angstrom": 0.273, "dopants": {"Dy": {"effective_coordination_number": 4.66, "oxygen_bond_angstrom": 2.249, "share_of_its_oxygens_on_Si": 0.33, "share_of_its_oxygens_on_Hf": 0.6}, "Ti": {"effective_coordination_number": 4.78, "oxygen_bond_angstrom": 1.895, "share_of_its_oxygens_on_Si": 0.05, "share_of_its_oxygens_on_Hf": 0.84}}, "Si_O_Si_bridges": 45, "oxygens_on_one_Si": 6, "O_O_bonds": 0}, "structure_from_the_learned_potentials": {"cell_angstrom": [10.5, 10.5, 29.0], "elements": "O O O Si O Si O Si O O O Si Si O Si O Si O O Si O O O Si Si O O O Si Si O Si O Si O Si O Si O Si O O Si O Si O O O O Si O O O O O O O O O O Si O Si O Si O O O O O Si O Hf Hf O Hf O O O O O O Hf O Hf Hf O Hf O Hf O O O O O Hf Hf Hf O O Hf O Hf O O O O Hf Hf O O O Hf O O O Hf O O Hf O O O Hf O O O O O O Hf O Hf O O O Hf O O Hf O O Hf O O O Ti Dy O O Ti O O Dy O Ti O O Dy O Ti O O O O Dy", "tags": "1110100110100011111010010000001110010101011001001011010100111100100011102221121221221211112211121112121211212121221211222122212121112122121212211111111111111111111111", "positions_angstrom": [[2.506, 5.712, 9.871], [3.219, 2.106, 12.199], [4.296, 0.958, 9.877], [3.048, 6.274, 8.47], [6.167, 6.437, 10.086], [3.704, 4.766, 6.005], [3.866, 1.414, 7.515], [3.732, 2.319, 10.57], [2.222, 9.892, 12.757], [5.513, 8.206, 5.39], [6.721, 4.885, 12.13], [8.765, 9.824, 6.323], [5.03, 0.634, 8.332], [2.208, 0.648, 5.566], [1.617, 8.865, 11.702], [6.408, 10.485, 13.721], [5.716, 7.626, 9.003], [8.426, 6.777, 11.515], [8.346, 1.734, 9.878], [8.962, 6.721, 6.514], [1.829, 8.484, 15.507], [8.94, 5.704, 7.794], [10.147, 10.12, 5.478], [2.003, 5.981, 11.347], [7.987, 1.631, 8.309], [7.657, 6.452, 5.543], [0.04, 3.918, 8.951], [5.44, 9.821, 7.441], [5.764, 9.775, 5.834], [8.961, 4.293, 8.59], [4.446, 9.277, 15.162], [7.466, 1.17, 13.271], [1.007, 1.383, 8.794], [3.611, 1.467, 5.915], [2.461, 5.691, 5.402], [5.744, 3.612, 12.214], [8.666, 0.412, 7.513], [9.394, 1.039, 10.87], [1.766, 6.825, 7.649], [0.832, 10.294, 9.111], [6.324, 6.992, 7.588], [8.13, 4.602, 9.948], [3.065, 3.526, 13.125], [6.371, 1.542, 8.382], [6.106, 6.777, 5.982], [8.686, 0.671, 12.287], [8.414, 3.063, 7.66], [5.112, 5.533, 5.579], [1.756, 9.436, 10.159], [1.471, 6.856, 6.04], [6.104, 9.027, 9.625], [0.069, 8.418, 12.168], [4.819, 0.511, 5.238], [1.957, 3.416, 14.309], [8.879, 8.308, 6.919], [4.924, 3.408, 10.813], [3.632, 4.993, 7.625], [3.628, 3.132, 5.592], [2.467, 7.464, 11.8], [9.952, 10.259, 10.027], [9.85, 6.927, 12.269], [2.967, 7.188, 17.574], [1.202, 9.896, 5.985], [1.726, 8.403, 5.505], [7.366, 5.72, 10.858], [1.096, 9.805, 7.589], [4.09, 7.516, 8.668], [7.354, 10.024, 5.506], [6.533, 2.229, 12.475], [2.425, 3.059, 9.969], [0.863, 2.713, 9.693], [10.402, 6.494, 5.772], [4.192, 9.366, 23.328], [9.449, 9.361, 23.34], [5.339, 0.612, 23.762], [3.306, 9.376, 19.662], [4.118, 4.16, 19.78], [0.413, 2.36, 21.943], [1.315, 3.958, 16.69], [5.665, 5.864, 21.943], [5.335, 4.115, 23.757], [7.239, 9.355, 18.144], [4.188, 5.862, 23.327], [8.195, 2.361, 21.757], [5.963, 0.644, 18.446], [1.53, 0.612, 22.225], [7.668, 6.314, 17.987], [6.477, 9.526, 15.608], [1.829, 0.558, 20.052], [8.49, 5.922, 19.715], [0.416, 9.362, 21.945], [8.19, 5.864, 21.756], [1.299, 5.673, 18.696], [9.676, 0.544, 19.803], [2.149, 2.029, 17.926], [1.525, 7.611, 22.221], [7.933, 2.808, 16.32], [3.299, 2.287, 19.641], [7.164, 7.638, 20.127], [2.899, 0.617, 23.7], [0.627, 0.597, 18.311], [0.092, 7.607, 23.755], [0.828, 7.636, 18.17], [5.335, 7.613, 23.758], [4.474, 7.68, 19.868], [7.165, 0.606, 20.111], [8.153, 0.613, 23.718], [5.969, 7.605, 18.348], [4.19, 2.362, 23.33], [1.618, 3.554, 20.026], [2.938, 5.859, 21.738], [8.274, 8.732, 15.213], [1.526, 4.11, 22.222], [2.944, 9.373, 21.74], [4.426, 0.565, 19.904], [5.67, 9.365, 21.948], [8.659, 2.335, 19.716], [6.996, 4.232, 20.005], [2.895, 4.114, 23.696], [9.447, 2.358, 23.339], [0.41, 5.86, 21.939], [6.135, 7.602, 16.309], [8.15, 7.613, 23.713], [6.78, 4.113, 22.239], [0.092, 4.109, 23.757], [6.483, 4.083, 16.663], [2.942, 2.36, 21.739], [9.077, 4.388, 15.785], [2.896, 7.614, 23.69], [9.737, 7.535, 19.566], [8.583, 9.297, 19.608], [9.958, 2.34, 18.015], [9.444, 5.859, 23.338], [5.05, 5.752, 18.273], [8.149, 4.112, 23.713], [8.199, 9.37, 21.757], [3.311, 6.043, 19.478], [0.096, 0.61, 23.76], [1.896, 7.768, 20.046], [6.784, 0.614, 22.242], [9.719, 6.539, 13.845], [5.669, 2.363, 21.949], [6.78, 7.614, 22.24], [6.563, 0.805, 16.476], [4.654, 3.777, 13.449], [7.361, 2.344, 18.27], [5.782, 4.032, 18.465], [3.974, 0.226, 13.583], [8.13, 1.874, 14.563], [4.707, 9.415, 17.923], [0.73, 3.891, 18.49], [10.298, 6.937, 16.527], [0.093, 2.168, 11.057], [10.336, 9.263, 15.434], [2.592, 4.841, 12.324], [1.934, 2.177, 15.954], [10.047, 9.394, 17.798], [9.59, 4.242, 19.525], [0.48, 5.21, 15.148], [0.388, 5.894, 11.528], [3.248, 8.691, 16.52], [3.336, 1.401, 15.264], [0.666, 0.831, 16.072], [2.084, 9.521, 17.958], [4.856, 2.406, 18.23], [8.061, 6.5, 15.849]]}, "structure_after_r2SCAN": {"cell_angstrom": [10.5, 10.5, 29.0], "elements": "O O O Si O Si O Si O O O Si Si O Si O Si O O Si O O O Si Si O O O Si Si O Si O Si O Si O Si O Si O O Si O Si O O O O Si O O O O O O O O O O Si O Si O Si O O O O O Si O Hf Hf O Hf O O O O O O Hf O Hf Hf O Hf O Hf O O O O O Hf Hf Hf O O Hf O Hf O O O O Hf Hf O O O Hf O O O Hf O O Hf O O O Hf O O O O O O Hf O Hf O O O Hf O O Hf O O Hf O O O Ti Dy O O Ti O O Dy O Ti O O Dy O Ti O O O O Dy", "tags": "1110100110100011111010010000001110010101011001001011010100111100100011102221121221221211112211121112121211212121221211222122212121112122121212211111111111111111111111", "positions_angstrom": [[2.618, 5.688, 9.892], [3.27, 2.059, 11.991], [4.3, 0.918, 9.838], [3.048, 6.274, 8.47], [6.195, 6.427, 10.079], [3.704, 4.766, 6.005], [3.866, 1.414, 7.515], [3.762, 2.336, 10.4], [2.17, 9.829, 12.925], [5.513, 8.206, 5.39], [6.786, 4.771, 12.056], [8.765, 9.824, 6.323], [5.03, 0.634, 8.332], [2.208, 0.648, 5.566], [1.659, 8.862, 11.732], [6.662, 10.405, 13.487], [5.717, 7.65, 9.019], [8.431, 6.772, 11.555], [8.414, 1.754, 9.85], [8.962, 6.721, 6.514], [2.179, 8.369, 15.646], [8.94, 5.704, 7.794], [10.147, 10.12, 5.478], [2.019, 5.996, 11.305], [7.987, 1.631, 8.309], [7.657, 6.452, 5.543], [0.04, 3.918, 8.951], [5.44, 9.821, 7.441], [5.764, 9.775, 5.834], [8.961, 4.293, 8.59], [4.886, 9.125, 14.807], [7.497, 1.19, 12.956], [1.059, 1.382, 8.75], [3.611, 1.467, 5.915], [2.461, 5.691, 5.402], [5.746, 3.557, 12.007], [8.666, 0.412, 7.513], [9.495, 1.027, 10.767], [1.766, 6.825, 7.649], [0.908, 10.302, 9.098], [6.324, 6.992, 7.588], [8.179, 4.606, 9.959], [3.102, 3.435, 12.92], [6.371, 1.542, 8.382], [6.106, 6.777, 5.982], [8.778, 0.616, 12.138], [8.414, 3.063, 7.66], [5.112, 5.533, 5.579], [1.822, 9.497, 10.226], [1.471, 6.856, 6.04], [6.03, 9.031, 9.692], [0.111, 8.431, 12.22], [4.819, 0.511, 5.238], [2.094, 3.103, 14.116], [8.879, 8.308, 6.919], [4.927, 3.457, 10.599], [3.632, 4.993, 7.625], [3.628, 3.132, 5.592], [2.501, 7.458, 11.835], [10.007, 10.227, 9.945], [9.913, 6.9, 12.178], [3.742, 7.143, 17.313], [1.202, 9.896, 5.985], [1.726, 8.403, 5.505], [7.389, 5.715, 10.843], [1.096, 9.805, 7.589], [4.09, 7.516, 8.668], [7.354, 10.024, 5.506], [6.335, 2.039, 12.182], [2.459, 3.104, 9.841], [0.904, 2.724, 9.624], [10.402, 6.494, 5.772], [5.025, 9.28, 23.045], [10.282, 9.275, 23.057], [6.172, 0.527, 23.479], [4.06, 9.286, 19.388], [4.918, 4.08, 19.535], [1.246, 2.275, 21.66], [1.969, 3.864, 16.438], [6.498, 5.779, 21.66], [6.168, 4.03, 23.474], [7.967, 9.281, 17.885], [5.021, 5.776, 23.044], [9.028, 2.275, 21.474], [6.74, 0.562, 18.178], [2.363, 0.527, 21.942], [8.291, 6.162, 17.733], [7.029, 9.425, 15.306], [2.627, 0.503, 19.806], [9.253, 5.855, 19.414], [1.249, 9.277, 21.662], [9.023, 5.779, 21.473], [2.109, 5.631, 18.394], [10.431, 0.427, 19.583], [2.966, 1.91, 17.641], [2.358, 7.526, 21.938], [8.136, 2.788, 15.895], [4.086, 2.19, 19.364], [7.946, 7.554, 19.848], [3.732, 0.532, 23.417], [1.378, 0.475, 18.113], [0.925, 7.521, 23.472], [1.537, 7.531, 17.68], [6.168, 7.527, 23.475], [5.246, 7.645, 19.6], [7.946, 0.583, 19.819], [8.986, 0.527, 23.435], [6.695, 7.53, 18.094], [5.022, 2.276, 23.046], [2.475, 3.544, 19.774], [3.771, 5.774, 21.455], [8.902, 8.803, 14.928], [2.359, 4.025, 21.939], [3.777, 9.288, 21.457], [5.221, 0.449, 19.609], [6.503, 9.28, 21.665], [9.422, 2.264, 19.403], [7.791, 4.09, 19.726], [3.728, 4.028, 23.413], [10.28, 2.273, 23.056], [1.243, 5.774, 21.656], [6.794, 7.532, 16.025], [8.983, 7.528, 23.43], [7.613, 4.028, 21.956], [0.925, 4.024, 23.474], [6.838, 4.085, 16.404], [3.775, 2.275, 21.456], [9.508, 4.192, 15.534], [3.729, 7.529, 23.407], [10.502, 7.407, 19.217], [9.388, 9.188, 19.29], [10.903, 2.257, 17.982], [10.277, 5.773, 23.056], [5.722, 5.729, 18.064], [8.982, 4.026, 23.43], [9.032, 9.285, 21.474], [4.018, 5.992, 19.239], [0.929, 0.524, 23.477], [2.669, 7.697, 19.757], [7.617, 0.528, 21.959], [9.998, 6.343, 13.686], [6.502, 2.277, 21.666], [7.612, 7.528, 21.957], [7.168, 0.722, 16.139], [4.653, 3.814, 13.212], [8.199, 2.232, 17.863], [6.459, 4.023, 18.291], [4.337, 0.1, 13.267], [8.096, 2.183, 14.029], [5.446, 9.34, 17.543], [1.502, 3.854, 18.277], [10.846, 6.56, 16.361], [0.188, 2.141, 11.002], [11.035, 9.433, 14.799], [2.394, 4.818, 12.377], [2.543, 2.088, 15.764], [10.783, 9.299, 17.594], [10.377, 4.207, 19.282], [0.874, 4.936, 14.881], [0.408, 6.025, 11.24], [3.902, 8.638, 16.311], [3.91, 1.354, 14.892], [1.272, 0.763, 15.85], [2.872, 9.523, 17.715], [5.657, 2.324, 18.023], [8.698, 6.464, 15.604]]}, "notes_on_the_results": {"known_limit": "Where our DFT code holds a lanthanide's 4f shell in the core, it uses pslibrary's PAW files with an added f projector. That projector was set by agreement with VASP, so a repeat in VASP isn't wholly independent. "}, "run_times": ["melt and quench of 2 cells with the learned potential PET-MAD, 64 runs (166 atoms): 2,446 to 5,198 s each on 4 vCPUs (AMD EPYC, Intel Xeon).", "r²SCAN relaxation in our DFT code, 127 runs (166 atoms): 114 to 1,018 s each on 16 vCPUs (AMD EPYC, Intel Xeon).", "HSE06 single point in our DFT code, 4 runs (166 atoms): 541 to 1,932 s each on 16 vCPUs (AMD EPYC, Intel Xeon)."]}